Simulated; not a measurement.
{"series": "A molecule breaks one of a surface atom's bonds (the etchant: HF; the surface: amorphous Si₂N₂O with 1.7 NH₂, 3.4 OH and 3.4 NH per nm²; the site: 1; the bond: to *NH (a back bond); the atom's end groups: F₂; the atom's bonds to the solid: 2; the earlier steps: 1 × HF)", "what_changes": "the proton's relay", "about": "These values are gathered from the members' own records, and the series may have further members that aren't given here. A pair of members is compared in the methods that have both. The methods disagree on it if two put it in opposite orders, each by more than any stated margin, and it's otherwise too close to tell if one is within that margin. Signs are counted likewise. A percentage is null where the mean size is within the margin. Agreement between methods doesn't show that they're right.", "quantities": [{"quantity": "the barrier from the lowest earlier minimum on the surface to the saddle, in eV"}, {"quantity": "the largest rise on the whole way from the reactants to the products, any desorption included, in eV", "methods_and_checks": ["Plane-wave PAW DFT on slabs in VASP 6.6.1, with no zero-point terms. A learned potential proposed the structures, r²SCAN+rVV10 converged them, and any other method is a single point on those. Where 17 saddles from the same search were set against experiments, mostly for small molecules on silicon and metals, r²SCAN+rVV10's energy from the gas was off by 0.38 eV on average (70% of their mean size), and too low in 16. Against seven measured activation energies of eliminations from silanes, halodisilanes and germanes in the gas, r²SCAN+rVV10 with zero-point terms was off by 0.18 eV on average (8%), and missed our mark on the changes between like reactions (0.28 eV off, or about 100% of their mean size). On those molecules ωB97M-V (7%) and CCSD(T) (5%) met our marks. The highest step of one atom's removal didn't predict the measured activation energies of eight whole etches of Si and SiO₂, and missed our mark. Three of those, all by halogens or their atoms, had a stage for which no path to a stable product was found, and the other five were off by 0.8 eV on average (about 80%). These checks, and any counts of repeated searches, are from calculations in our DFT code, another code. The quickest 26 of 28 steps that were searched afresh in both codes had the same sort of outcome, though in one a search found only a part of the path. Their r²SCAN+rVV10 barriers and other energies differed by a mean 0.018 eV (under 2%), and by at most 0.05 eV but for two reaction energies (0.13 and 0.28 eV), whose searches probably found different products. The other 2 weren't compared. RPBE has no dispersion term, so can put a state that dispersion binds, as it does a large adsorbed molecule, far too high. The methods' agreement is therefore also counted without it."]}, {"quantity": "the saddle's energy from the gas, in eV"}, {"quantity": "the adsorption energy, in eV", "methods_and_checks": ["Plane-wave PAW DFT on slabs in VASP 6.6.1, with no zero-point terms. A learned potential proposed the structures, r²SCAN+rVV10 converged them, and any other method is a single point on those. Where 17 saddles from the same search were set against experiments, mostly for small molecules on silicon and metals, r²SCAN+rVV10's energy from the gas was off by 0.38 eV on average (70% of their mean size), and too low in 16. Against seven measured activation energies of eliminations from silanes, halodisilanes and germanes in the gas, r²SCAN+rVV10 with zero-point terms was off by 0.18 eV on average (8%), and missed our mark on the changes between like reactions (0.28 eV off, or about 100% of their mean size). On those molecules ωB97M-V (7%) and CCSD(T) (5%) met our marks. The highest step of one atom's removal didn't predict the measured activation energies of eight whole etches of Si and SiO₂, and missed our mark. Three of those, all by halogens or their atoms, had a stage for which no path to a stable product was found, and the other five were off by 0.8 eV on average (about 80%). These checks, and any counts of repeated searches, are from calculations in our DFT code, another code. The quickest 26 of 28 steps that were searched afresh in both codes had the same sort of outcome, though in one a search found only a part of the path. Their r²SCAN+rVV10 barriers and other energies differed by a mean 0.018 eV (under 2%), and by at most 0.05 eV but for two reaction energies (0.13 and 0.28 eV), whose searches probably found different products. The other 2 weren't compared. RPBE has no dispersion term, so can put a state that dispersion binds, as it does a large adsorbed molecule, far too high. The methods' agreement is therefore also counted without it."], "agreement": {"margin": 0.03, "all methods but RPBE": {"on_each_pair's_order": {"agree": 7, "disagree": 0, "too_close_to_tell": 3}}, "all methods": {"on_each_pair's_order": {"agree": 7, "disagree": 1, "too_close_to_tell": 2}}, "HSE06-D3(BJ) against r²SCAN+rVV10": {"on_each_pair's_order": {"agree": 7, "disagree": 0, "too_close_to_tell": 3}, "mean_difference": 0.102, "mean_absolute_difference_as_percent_of_the_mean_size": 7.0}, "rev-vdW-DF2 against r²SCAN+rVV10": {"on_each_pair's_order": {"agree": 7, "disagree": 0, "too_close_to_tell": 3}, "mean_difference": 0.054, "mean_absolute_difference_as_percent_of_the_mean_size": 3.7}, "RPBE against r²SCAN+rVV10": {"on_each_pair's_order": {"agree": 7, "disagree": 0, "too_close_to_tell": 3}, "mean_difference": 0.612, "mean_absolute_difference_as_percent_of_the_mean_size": 42.1}}}, {"quantity": "the reaction energy, in eV", "methods_and_checks": ["Plane-wave PAW DFT on slabs in VASP 6.6.1, with no zero-point terms. A learned potential proposed the structures, r²SCAN+rVV10 converged them, and any other method is a single point on those. Where 17 saddles from the same search were set against experiments, mostly for small molecules on silicon and metals, r²SCAN+rVV10's energy from the gas was off by 0.38 eV on average (70% of their mean size), and too low in 16. Against seven measured activation energies of eliminations from silanes, halodisilanes and germanes in the gas, r²SCAN+rVV10 with zero-point terms was off by 0.18 eV on average (8%), and missed our mark on the changes between like reactions (0.28 eV off, or about 100% of their mean size). On those molecules ωB97M-V (7%) and CCSD(T) (5%) met our marks. The highest step of one atom's removal didn't predict the measured activation energies of eight whole etches of Si and SiO₂, and missed our mark. Three of those, all by halogens or their atoms, had a stage for which no path to a stable product was found, and the other five were off by 0.8 eV on average (about 80%). These checks, and any counts of repeated searches, are from calculations in our DFT code, another code. The quickest 26 of 28 steps that were searched afresh in both codes had the same sort of outcome, though in one a search found only a part of the path. Their r²SCAN+rVV10 barriers and other energies differed by a mean 0.018 eV (under 2%), and by at most 0.05 eV but for two reaction energies (0.13 and 0.28 eV), whose searches probably found different products. The other 2 weren't compared. RPBE has no dispersion term, so can put a state that dispersion binds, as it does a large adsorbed molecule, far too high. The methods' agreement is therefore also counted without it. A relay comes back unchanged, so it can't change this energy. Any differences here only show which forms of the surface and the product each case's search found."], "agreement": {"margin": 0.03, "all methods but RPBE": {"on_each_pair's_order": {"agree": 0, "disagree": 0, "too_close_to_tell": 10}}, "all methods": {"on_each_pair's_order": {"agree": 0, "disagree": 0, "too_close_to_tell": 10}}, "HSE06-D3(BJ) against r²SCAN+rVV10": {"on_each_pair's_order": {"agree": 0, "disagree": 0, "too_close_to_tell": 10}, "mean_difference": 0.138, "mean_absolute_difference_as_percent_of_the_mean_size": 25.3}, "rev-vdW-DF2 against r²SCAN+rVV10": {"on_each_pair's_order": {"agree": 0, "disagree": 0, "too_close_to_tell": 10}, "mean_difference": 0.062, "mean_absolute_difference_as_percent_of_the_mean_size": 11.4}, "RPBE against r²SCAN+rVV10": {"on_each_pair's_order": {"agree": 0, "disagree": 0, "too_close_to_tell": 10}, "mean_difference": 0.582, "mean_absolute_difference_as_percent_of_the_mean_size": 106.6}}}]}